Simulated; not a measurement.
{"material": "amorphous SiO₂/largely crystalline HfO₂ with an oxide layer of 50% Ba and 50% Pa", "family": "dipole layers between amorphous silica and largely crystalline hafnia", "design": {"dopant": "Ba", "codopant": "Pa", "share": 50}, "added_cations_1e14_per_cm2": {"Ba": 3.63, "Pa": 3.63}, "method": "Learned potentials made this structure. NEP89 quenched the two films, and PET-MAD relaxed them, and then, with every mass set to 25 u, melted the middle of the stack at 5000 K, held it at 3200 K for 4.5 ps, cooled it to 1400 K in 9 ps and then to 100 K, and relaxed it. r²SCAN at 500 eV (PAW, Γ point, dipole correction) then relaxed it for up to 12 steps, towards 0.12 eV/Å. Atoms tagged 0 stayed where the potentials put them, and those tagged 2 moved as one body. The undoped stacks' and crystalline oxides' values were calculated beforehand in the DFT code, with the same PAW files. A threshold shift is the vacuum step of a blank, which is the same stack with a layer of HfO₂, less this stack's.", "check_against_measurements": "This method missed its check: for six elements, differences between mean shifts were 0.32 V off, where 0.25 was allowed and predicting no change gives 0.44. That supports a large change's direction, and not its size. The other quantities are unchecked. No measured shift was compared for Ba. No measured shift was compared for Pa.", "limits": "There is no silicon channel, gate metal or fixed charge, and the layer was put at the interface by hand. The potentials have no explicit long-range electrostatics. PET-MAD's energies favour large dipoles more than r²SCAN's do, so it probably exaggerates differences between layers. The slab's free faces can set its gap. The melt's height is fixed by an assumed volume for each oxide, which the added thickness mostly repeats.", "note": "This is one small glass. Its step scatters from glass to glass by 0.6 to 1.2 V, depending on the layer, so only the mean of many is a prediction. A state's shares are as the DFT code divides it among the atoms, and another division would give other shares.", "zero_of_the_shifts": "The blank only adds HfO₂ to HfO₂, which should shift nothing, yet its vacuum step lies 0.26 ± 0.05 V from that of the stack with no layer, for an unknown cause. So the zero of these shifts is unsure by about that much, and those from the blank were mostly more negative than the measured ones.", "threshold_shift_of_all_cells_V": {"mean": -0.665, "standard_error": 0.073, "cells": 128, "mean_from_the_stack_with_no_layer": -0.401}, "r2SCAN": {"vacuum_step_hafnia_less_silica_eV": -1.08, "slab_gap_eV": 2.63, "highest_filled_state_shares": {"Si": 0.0, "O": 0.94, "Hf": 0.05, "Pa": 0.01, "Ba": 0.0}, "lowest_empty_state_shares": {"Si": 0.0, "O": 0.1, "Hf": 0.0, "Pa": 0.89, "Ba": 0.0}, "threshold_shift_V": -0.292, "largest_force_left_eV_per_angstrom": 0.327, "dopants": {"Ba": {"effective_coordination_number": 6.07, "oxygen_bond_angstrom": 2.746, "share_of_its_oxygens_on_Si": 0.65, "share_of_its_oxygens_on_Hf": 0.43}, "Pa": {"effective_coordination_number": 5.57, "oxygen_bond_angstrom": 2.181, "share_of_its_oxygens_on_Si": 0.36, "share_of_its_oxygens_on_Hf": 0.59}}, "Si_O_Si_bridges": 40, "oxygens_on_one_Si": 16, "O_O_bonds": 0}, "structure_from_the_learned_potentials": {"cell_angstrom": [10.5, 10.5, 30.0], "elements": "Si Si Si O Si O Si O O O O Si Si Si Si O O Si O Si Si O O Si O Si O O Si O O Si O Si O Si Si O Si Si Si O O O O O O O O Si O O O O Si O O O O O O O O O O O O O O O O O O Hf Hf O O O O O O O O O Hf O O O O O O O O Hf O O O Hf O Hf O O Hf O Hf Hf Hf O O O Hf O O Hf Hf O O Hf O O Hf Hf O O O Hf Hf O O Hf Hf O Hf O O O O Hf Hf O O Hf O O Pa O O Pa Pa Ba O O O Ba O Pa O O O O Ba Ba O O O O", "tags": "1011110001110111010111011010011010000100011100000101010010010000010101112111121121112221222121112212112211222222221122221121211112112121121212211111111111111111111111", "positions_angstrom": [[8.396, 6.742, 12.094], [4.583, 10.281, 6.35], [9.38, 0.182, 17.25], [0.647, 7.372, 14.308], [5.571, 5.992, 11.287], [8.529, 3.651, 10.278], [7.96, 3.932, 8.736], [3.571, 0.845, 5.592], [2.392, 4.998, 7.854], [2.343, 1.805, 12.599], [5.803, 6.855, 9.917], [8.244, 1.64, 13.939], [2.43, 1.911, 6.109], [3.262, 9.261, 13.51], [4.527, 3.186, 10.589], [2.744, 1.031, 10.09], [4.439, 0.126, 7.953], [2.043, 2.195, 11.069], [9.932, 1.533, 7.608], [9.312, 2.358, 10.932], [0.427, 6.02, 13.522], [7.248, 1.64, 20.959], [4.771, 2.489, 9.131], [1.939, 7.402, 11.277], [8.803, 2.056, 12.419], [3.667, 1.329, 8.754], [5.405, 4.492, 10.737], [2.744, 3.464, 5.681], [8.448, 7.494, 6.907], [8.618, 0.14, 14.272], [2.592, 8.618, 12.14], [3.612, 7.319, 6.637], [0.886, 4.642, 14.245], [7.721, 10.218, 6.168], [0.664, 5.128, 5.988], [2.115, 6.365, 8.686], [6.062, 6.389, 8.376], [6.961, 5.956, 12.158], [2.249, 4.91, 6.229], [8.604, 1.15, 8.462], [9.87, 1.815, 6.004], [2.925, 3.528, 10.712], [0.562, 8.119, 10.594], [8.832, 6.75, 10.512], [9.361, 3.34, 5.667], [0.924, 1.578, 5.54], [7.606, 2.42, 8.277], [9.434, 7.773, 8.185], [8.337, 8.736, 5.866], [10.05, 7.234, 9.587], [4.711, 6.505, 7.515], [4.651, 10.094, 13.252], [7.852, 10.403, 7.781], [4.405, 6.38, 12.315], [9.651, 4.77, 6.411], [9.295, 4.494, 7.983], [0.581, 6.096, 9.122], [6.132, 10.405, 5.823], [3.072, 6.178, 5.581], [1.897, 3.152, 18.53], [4.128, 8.732, 6.051], [7.008, 7.414, 7.601], [8.808, 6.131, 6.076], [6.715, 4.896, 8.365], [2.352, 7.602, 7.647], [9.065, 2.727, 14.88], [8.712, 0.802, 5.425], [2.853, 6.814, 10.065], [2.51, 1.845, 7.736], [8.966, 1.015, 10.027], [6.635, 1.932, 14.065], [0.444, 2.454, 10.868], [8.627, 1.618, 24.502], [3.235, 6.718, 20.365], [8.104, 10.423, 20.603], [4.239, 8.678, 20.647], [8.313, 8.155, 12.781], [8.597, 3.368, 22.547], [0.112, 4.687, 17.018], [7.122, 3.076, 18.681], [0.943, 8.604, 24.575], [7.104, 6.868, 18.618], [6.479, 10.374, 19.344], [4.404, 3.232, 18.776], [4.752, 5.106, 23.031], [8.631, 8.61, 24.511], [8.594, 10.357, 22.555], [9.335, 0.06, 18.942], [5.872, 3.359, 22.735], [3.382, 1.61, 24.514], [8.6, 6.868, 22.546], [4.43, 1.641, 20.952], [0.627, 6.862, 22.746], [0.506, 1.632, 19.262], [3.947, 0.451, 18.574], [9.752, 5.153, 20.881], [3.383, 8.601, 24.502], [7.341, 6.859, 24.128], [7.198, 8.46, 20.624], [10.007, 5.114, 23.033], [9.775, 1.533, 20.932], [1.467, 10.214, 19.266], [7.336, 3.363, 24.128], [3.348, 6.839, 22.554], [8.38, 6.766, 20.398], [3.239, 0.12, 20.409], [10.007, 8.609, 23.044], [3.342, 10.363, 22.557], [3.343, 3.35, 22.548], [3.381, 5.097, 24.508], [10.008, 1.611, 23.04], [0.94, 1.612, 24.57], [0.938, 5.112, 24.566], [7.339, 10.361, 24.136], [5.804, 8.382, 19.025], [3.029, 5.23, 16.27], [0.62, 3.361, 22.749], [2.092, 10.357, 24.145], [6.192, 8.607, 24.559], [0.621, 10.359, 22.762], [8.284, 3.226, 20.48], [3.188, 3.328, 20.39], [6.186, 5.11, 24.557], [10.446, 1.416, 17.105], [8.628, 5.118, 24.498], [0.338, 3.314, 15.686], [3.453, 3.4, 16.898], [5.518, 6.38, 14.917], [1.991, 5.078, 20.256], [2.091, 6.853, 24.138], [0.365, 4.989, 18.985], [9.77, 8.611, 20.83], [4.751, 1.611, 23.037], [9.756, 6.753, 18.868], [6.189, 1.616, 24.56], [5.476, 4.301, 16.785], [7.212, 5.039, 20.497], [4.759, 8.605, 23.035], [0.169, 8.608, 19.021], [5.866, 10.36, 22.751], [2.146, 2.504, 15.708], [2.091, 3.357, 24.136], [5.873, 6.856, 22.737], [4.473, 5.038, 20.851], [5.945, 4.885, 18.682], [10.181, 9.259, 17.065], [1.484, 6.156, 12.215], [4.263, 1.758, 13.694], [5.872, 1.024, 17.752], [6.693, 8.913, 14.714], [3.585, 8.129, 14.628], [1.933, 1.733, 20.7], [1.821, 7.536, 19.179], [2.544, 9.625, 16.672], [4.335, 3.826, 14.06], [3.656, 5.943, 14.372], [4.519, 6.744, 18.828], [9.399, 5.744, 12.942], [9.8, 3.299, 19.13], [7.845, 0.443, 16.834], [10.463, 9.631, 13.01], [7.102, 4.508, 14.582], [5.537, 9.297, 17.239], [4.619, 1.695, 16.149], [4.969, 2.145, 11.74], [2.281, 10.287, 14.254]]}, "structure_after_r2SCAN": {"cell_angstrom": [10.5, 10.5, 30.0], "elements": "Si Si Si O Si O Si O O O O Si Si Si Si O O Si O Si Si O O Si O Si O O Si O O Si O Si O Si Si O Si Si Si O O O O O O O O Si O O O O Si O O O O O O O O O O O O O O O O O O Hf Hf O O O O O O O O O Hf O O O O O O O O Hf O O O Hf O Hf O O Hf O Hf Hf Hf O O O Hf O O Hf Hf O O Hf O O Hf Hf O O O Hf Hf O O Hf Hf O Hf O O O O Hf Hf O O Hf O O Pa O O Pa Pa Ba O O O Ba O Pa O O O O Ba Ba O O O O", "tags": "1011110001110111010111011010011010000100011100000101010010010000010101112111121121112221222121112212112211222222221122221121211112112121121212211111111111111111111111", "positions_angstrom": [[8.368, 6.782, 12.082], [4.583, 10.281, 6.35], [9.145, 0.147, 17.181], [0.802, 7.32, 14.305], [5.558, 6.059, 11.25], [8.506, 3.663, 10.284], [7.96, 3.932, 8.736], [3.571, 0.845, 5.592], [2.392, 4.998, 7.854], [2.354, 2.01, 12.571], [5.817, 6.93, 9.896], [8.184, 1.666, 13.893], [2.43, 1.911, 6.109], [3.287, 9.329, 13.409], [4.489, 3.275, 10.526], [2.743, 1.068, 10.103], [4.439, 0.126, 7.953], [2.027, 2.28, 11.021], [9.932, 1.533, 7.608], [9.306, 2.372, 10.912], [0.409, 5.992, 13.526], [6.973, 1.48, 21.038], [4.771, 2.489, 9.131], [1.901, 7.386, 11.263], [8.819, 2.045, 12.398], [3.667, 1.329, 8.754], [5.36, 4.587, 10.636], [2.744, 3.464, 5.681], [8.448, 7.494, 6.907], [8.573, 0.169, 14.242], [2.559, 8.604, 12.118], [3.612, 7.319, 6.637], [0.781, 4.598, 14.249], [7.721, 10.218, 6.168], [0.664, 5.128, 5.988], [2.115, 6.365, 8.686], [6.062, 6.389, 8.376], [6.933, 5.994, 12.139], [2.249, 4.91, 6.229], [8.604, 1.15, 8.462], [9.87, 1.815, 6.004], [2.886, 3.608, 10.584], [0.537, 8.121, 10.584], [8.828, 6.727, 10.51], [9.361, 3.34, 5.667], [0.924, 1.578, 5.54], [7.606, 2.42, 8.277], [9.434, 7.773, 8.185], [8.337, 8.736, 5.866], [10.038, 7.219, 9.58], [4.711, 6.505, 7.515], [4.668, 10.138, 13.083], [7.852, 10.403, 7.781], [4.374, 6.434, 12.259], [9.651, 4.77, 6.411], [9.295, 4.494, 7.983], [0.58, 6.094, 9.119], [6.132, 10.405, 5.823], [3.072, 6.178, 5.581], [1.352, 3.17, 18.792], [4.128, 8.732, 6.051], [7.008, 7.414, 7.601], [8.808, 6.131, 6.076], [6.715, 4.896, 8.365], [2.352, 7.602, 7.647], [8.958, 2.755, 14.851], [8.712, 0.802, 5.425], [2.84, 6.814, 10.065], [2.51, 1.845, 7.736], [8.964, 1.019, 10.026], [6.576, 1.963, 13.952], [0.43, 2.491, 10.82], [8.38, 1.555, 24.451], [2.97, 6.7, 20.328], [7.859, 10.31, 20.565], [4.035, 8.643, 20.612], [8.277, 8.215, 12.728], [8.35, 3.306, 22.497], [-0.135, 4.681, 16.997], [6.576, 2.874, 18.843], [0.696, 8.541, 24.524], [6.84, 6.769, 18.611], [6.228, 10.303, 19.316], [3.891, 3.4, 18.505], [4.505, 5.043, 22.981], [8.384, 8.548, 24.46], [8.347, 10.295, 22.505], [9.056, -0.004, 18.866], [5.624, 3.297, 22.684], [3.134, 1.548, 24.463], [8.353, 6.806, 22.495], [4.158, 1.641, 20.838], [0.38, 6.8, 22.695], [0.19, 1.565, 19.276], [3.71, 0.435, 18.502], [9.5, 5.074, 20.849], [3.136, 8.539, 24.451], [7.094, 6.797, 24.077], [6.956, 8.376, 20.587], [9.76, 5.052, 22.982], [9.479, 1.463, 20.902], [1.212, 10.213, 19.174], [7.089, 3.301, 24.077], [3.101, 6.777, 22.503], [8.161, 6.698, 20.348], [2.98, 0.093, 20.355], [9.76, 8.546, 22.994], [3.095, 10.3, 22.506], [3.096, 3.288, 22.497], [3.134, 5.034, 24.457], [9.761, 1.549, 22.989], [0.694, 1.55, 24.519], [0.691, 5.049, 24.515], [7.092, 10.299, 24.085], [5.559, 8.319, 18.997], [2.986, 5.4, 16.169], [0.372, 3.299, 22.698], [1.845, 10.295, 24.094], [5.945, 8.544, 24.509], [0.374, 10.296, 22.711], [7.93, 3.083, 20.487], [2.829, 3.293, 20.309], [5.939, 5.048, 24.506], [10.216, 1.381, 17.052], [8.381, 5.056, 24.448], [0.208, 3.288, 15.733], [3.593, 3.546, 16.46], [5.398, 6.419, 14.823], [1.712, 5.12, 20.255], [1.844, 6.791, 24.088], [0.045, 4.812, 19.004], [9.53, 8.583, 20.77], [4.504, 1.548, 22.987], [9.551, 6.711, 18.843], [5.942, 1.554, 24.51], [5.574, 4.302, 16.765], [6.99, 4.964, 20.466], [4.512, 8.543, 22.984], [-0.065, 8.566, 18.95], [5.62, 10.298, 22.7], [2.021, 2.498, 15.813], [1.844, 3.295, 24.086], [5.626, 6.793, 22.686], [4.23, 4.953, 20.759], [5.623, 4.848, 18.773], [9.94, 9.225, 16.974], [1.427, 6.128, 12.179], [4.24, 1.758, 13.65], [5.645, 0.969, 17.751], [6.599, 8.951, 14.688], [3.608, 8.266, 14.582], [1.662, 1.63, 20.716], [1.641, 7.633, 19.194], [2.322, 9.78, 16.584], [4.178, 3.823, 14.348], [3.541, 6.095, 14.293], [4.269, 6.701, 18.794], [9.357, 5.827, 12.988], [9.317, 3.194, 19.034], [7.6, 0.41, 16.772], [10.42, 9.67, 12.978], [7.054, 4.57, 14.622], [5.314, 9.261, 17.213], [4.557, 1.582, 15.97], [4.921, 2.338, 11.767], [2.352, 10.441, 14.089]]}, "run_times": ["melt and quench of 2 cells with the learned potential PET-MAD, 64 runs (166 atoms): 2,533 to 7,048 s each on 4 vCPUs (AMD EPYC, Intel Xeon).", "r²SCAN relaxation, 128 runs (166 atoms): 292 to 1,799 s each on 16 vCPUs (AMD EPYC, Intel Xeon).", "HSE06 single point, 4 runs (166 atoms): 450 to 884 s each on 16 vCPUs (AMD EPYC, Intel Xeon)."]}